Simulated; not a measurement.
{"formula": "CrMnB2", "space_group": "Amm2", "property": "orbital make-up of the electronic states", "method": {"name": "r²SCAN, with Löwdin's projections of the states", "program": "our DFT code", "known_error": "In our tests on 61 crystals, our DFT code and VASP agreed within 0.05 eV on a centre and 1 point on a share nine times in ten, but another choice of orbitals often changes a share by 10 to 60% of itself, and typically moves a centre by 0.1 eV, or by 0.3 for an early metal's d and 0.7 for a metal's p."}, "notes": ["Our DFT code projects the states on free atoms' orbitals, made orthogonal by Löwdin's method, and our own script averages over energy, so counts and shares are approximate.", "A shell's centre is the mean energy of the middle 80% of its filled states, over all its element's atoms, and its marks are the means around their 10% and 90% points. Its count includes its share of the bonds, so a formally empty shell has one too.", "Energies are from the Fermi level, and states are counted down to −12 eV, or −17 for Cr 3d and B 2p. A shell may have gaps between its marks, so its centre is a mean and needn't be a level. Weight in a distant band can pull a mark far out, and the centre too.", "Densities of states are of both spins, and are converged to about 5%, except beside narrow peaks and in dips. Those at the Fermi level are averaged over about 0.1 eV, so beside a steep edge they take in its tail.", "The rest of the states lies in shells that aren't named, such as most elements' outer s, or in no orbital, as between the atoms. Most metals' empty p shells aren't projected on, so their neighbours' counts and shares take in part of that weight.", "The remaining notes are on the crystal's structure and ground state.", "r²SCAN puts the magnetic metals Cr, Fe and Co too low in energy beside many of their compounds, so one that has been made can seem unstable, most of all where that element is among its competing phases.", "r²SCAN can give a metal moments that are too large, or that the real one lacks, and can choose the wrong order."], "structure": {"cell": {"a": 2.908, "b": 2.979, "c": 7.732}, "sites": [["Cr", "2a", 0, 0, 0], ["Mn", "2b", 0.5, 0, 0.2867], ["B", "2a", 0, 0, 0.7091], ["B", "2b", 0.5, 0, 0.5757]], "relaxed_in": "r²SCAN", "starting_structure": "a calculated one from the Materials Project"}, "values": {"filled_shells": {"Cr 3d": {"electrons_per_atom": 5.2, "centre_eV": -2.73, "lower_mark_eV": -6.4, "upper_mark_eV": -0.5}, "Mn 3d": {"electrons_per_atom": 5.7, "centre_eV": -2.91, "lower_mark_eV": -5.8, "upper_mark_eV": -0.8}, "B 2p": {"electrons_per_atom": 2.6, "centre_eV": -5.28, "lower_mark_eV": -9.7, "upper_mark_eV": -2.5}}, "states_at_the_fermi_level_per_eV_per_atom": 0.3, "mean_states_per_eV_per_atom_in_ranges_from_the_fermi_level": {"−1.5 to 0 eV": 0.54, "−0.3 to 0 eV": 0.33, "0 to 0.3 eV": 0.33, "0 to 1.5 eV": 0.72}, "shares_at_the_fermi_level_percent": {"Cr 3d": 59, "Mn 3d": 30, "B 2p": 8, "the rest": 2}, "states_at_the_fermi_level_per_eV_per_atom_of_its_element": {"Cr 3d": 0.7, "Mn 3d": 0.36, "B 2p": 0.049}}, "ground_state": {"method": "r²SCAN", "program": "our DFT code", "energy_above_hull_meV_per_atom": 11, "magnetic_order": "antiferromagnetic"}, "notes_on_the_results": {"notes": ["Within 1.5 eV of the Fermi level the density of states, per eV and atom and averaged over about 0.1 eV, is highest (1.25) at +1.20 eV. Within 1.5 eV of the Fermi level it is lowest (0.27) at −0.05 eV."]}, "run_times": {"this_property": ["Our DFT code, r²SCAN single point with density of states (16 atoms, 378 k-points, 2,448-point k-mesh for the density of states, spin-polarised): 3.5 min on 16 vCPUs (AMD EPYC)."]}}